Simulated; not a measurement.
{"material": "amorphous SiO₂/largely crystalline HfO₂ with an oxide layer of 75% Pb and 25% Cs", "family": "dipole layers between amorphous silica and largely crystalline hafnia", "design": {"dopant": "Cs", "codopant": "Pb", "share": 75}, "added_cations_1e14_per_cm2": {"Cs": 1.81, "Pb": 5.44}, "method": "Learned potentials made this structure. NEP89 quenched the two films, and PET-MAD relaxed them, and then, with every mass set to 25 u, melted the middle of the stack at 5000 K, held it at 3200 K for 4.5 ps, cooled it to 1400 K in 9 ps and then to 100 K, and relaxed it. r²SCAN at 500 eV (PAW, Γ point, dipole correction) then relaxed it for up to 12 steps, towards 0.12 eV/Å. Atoms tagged 0 stayed where the potentials put them, and those tagged 2 moved as one body. The undoped stacks' and crystalline oxides' values were calculated beforehand in the DFT code, with the same PAW files. A threshold shift is the vacuum step of a blank, which is the same stack with a layer of HfO₂, less this stack's.", "check_against_measurements": "This method missed its check: for six elements, differences between mean shifts were 0.32 V off, where 0.25 was allowed and predicting no change gives 0.44. That supports a large change's direction, and not its size. The other quantities are unchecked. No measured shift was compared for Cs. No measured shift was compared for Pb.", "limits": "There is no silicon channel, gate metal or fixed charge, and the layer was put at the interface by hand. The potentials have no explicit long-range electrostatics. PET-MAD's energies favour large dipoles more than r²SCAN's do, so it probably exaggerates differences between layers. The slab's free faces can set its gap. The melt's height is fixed by an assumed volume for each oxide, which the added thickness mostly repeats.", "note": "This is one small glass. Its step scatters from glass to glass by 0.6 to 1.2 V, depending on the layer, so only the mean of many is a prediction. A state's shares are as the DFT code divides it among the atoms, and another division would give other shares.", "zero_of_the_shifts": "The blank only adds HfO₂ to HfO₂, which should shift nothing, yet its vacuum step lies 0.26 ± 0.05 V from that of the stack with no layer, for an unknown cause. So the zero of these shifts is unsure by about that much, and those from the blank were mostly more negative than the measured ones.", "threshold_shift_of_all_cells_V": {"mean": -1.32, "standard_error": 0.08, "cells": 127, "mean_from_the_stack_with_no_layer": -1.052}, "r2SCAN": {"vacuum_step_hafnia_less_silica_eV": -0.454, "slab_gap_eV": 3.549, "highest_filled_state_shares": {"O": 0.7, "Si": 0.01, "Hf": 0.02, "Pb": 0.26, "Cs": 0.01}, "lowest_empty_state_shares": {"O": 0.41, "Si": 0.01, "Hf": 0.05, "Pb": 0.49, "Cs": 0.03}, "threshold_shift_V": -0.43, "largest_force_left_eV_per_angstrom": 0.571, "dopants": {"Cs": {"effective_coordination_number": 3.7, "oxygen_bond_angstrom": 2.964, "share_of_its_oxygens_on_Si": 0.0, "share_of_its_oxygens_on_Hf": 1.0}, "Pb": {"effective_coordination_number": 3.57, "oxygen_bond_angstrom": 2.31, "share_of_its_oxygens_on_Si": 0.12, "share_of_its_oxygens_on_Hf": 0.88}}, "Si_O_Si_bridges": 47, "oxygens_on_one_Si": 2, "O_O_bonds": 0}, "structure_from_the_learned_potentials": {"cell_angstrom": [10.5, 10.5, 30.0], "elements": "O Si O O O O Si O O O Si O O Si O O Si Si Si O O Si O O O Si Si O Si O O O Si O O Si Si O O Si O Si O Si O O O O Si Si O O Si O O Si O O Si O O O O O O O Si O O O Si O O O Hf O O O O O Hf O O Hf O O Hf O O O Hf O O O Hf O O O Hf O Hf O O O O O O O O O O O Hf O O Hf Hf Hf O O Hf O O Hf Hf Hf Hf Hf Hf Hf O O O Hf Hf Hf O O O O O O Hf O O Pb Pb Pb Pb O Cs O O O O Pb Pb O Cs", "tags": "010010001011001101110100101100110100100110001000000100100001011101101111112212221112112212212112212111222112122222112122222121222111111121111212111111111111111", "positions_angstrom": [[7.891, 5.193, 6.443], [9.261, 2.005, 10.745], [6.822, 0.282, 8.172], [1.609, 0.13, 8.123], [2.031, 1.572, 10.332], [0.536, 1.276, 6.001], [8.693, 3.921, 7.107], [8.406, 7.182, 8.144], [3.439, 8.875, 12.131], [0.491, 7.145, 8.036], [8.87, 4.777, 10.167], [7.839, 1.827, 9.977], [2.058, 3.404, 5.493], [9.74, 7.282, 9.082], [9.728, 6.137, 10.227], [7.119, 8.971, 10.034], [4.563, 2.6, 8.381], [2.458, 7.662, 11.598], [3.521, 4.901, 11.569], [7.364, 5.024, 10.654], [5.439, 8.671, 7.876], [10.238, 8.884, 11.446], [3.94, 5.146, 5.354], [1.858, 6.798, 5.763], [3.197, 5.056, 9.979], [4.308, 0.776, 6.052], [6.116, 5.954, 11.021], [0.871, 7.763, 11.914], [6.03, 9.64, 9.026], [7.02, 7.79, 5.97], [6.028, 9.665, 12.317], [3.959, 0.943, 12.08], [7.302, 1.797, 8.438], [9.915, 8.665, 9.866], [4.41, 7.724, 5.608], [0.564, 7.515, 6.44], [7.187, 8.688, 11.631], [9.622, 7.086, 5.812], [4.414, 2.258, 5.304], [3.306, 2.101, 11.123], [0.456, 9.548, 14.758], [1.221, 1.483, 8.925], [6.127, 2.892, 8.479], [3.434, 6.524, 6.09], [5.114, 4.992, 11.868], [3.928, 3.719, 7.427], [5.436, 10.142, 5.695], [4.317, 1.161, 7.644], [8.194, 6.815, 6.563], [3.628, 3.622, 5.838], [8.135, 2.38, 7.154], [2.883, 6.222, 12.283], [0.884, 2.815, 6.422], [3.536, 6.479, 7.7], [10.216, 1.499, 9.516], [1.424, 10.497, 6.501], [8.848, 4.271, 8.667], [2.868, 0.084, 5.765], [5.616, 8.594, 6.259], [9.56, 3.616, 11.036], [0.703, 9.109, 6.182], [6.661, 7.18, 11.917], [3.002, 3.428, 12.051], [4.8, 10.054, 10.029], [10.112, 3.799, 6.333], [4.272, 2.58, 9.955], [3.709, 6.443, 9.274], [1.507, 2.741, 7.938], [5.28, 6.545, 9.749], [8.727, 8.803, 12.161], [4.554, 9.967, 11.639], [2.816, 7.592, 10.006], [2.504, 9.387, 17.336], [6.876, 5.644, 16.379], [10.053, 0.64, 23.167], [8.305, 10.024, 22.88], [1.385, 3.179, 15.762], [6.553, 9.702, 24.692], [8.304, 7.3, 22.688], [8.301, 2.05, 22.68], [10.04, 10.267, 18.829], [9.148, 1.477, 12.27], [9.928, 8.744, 17.415], [4.802, 8.554, 24.269], [10.067, 6.316, 20.989], [10.028, 0.879, 20.919], [1.302, 8.556, 24.272], [1.301, 4.778, 22.882], [8.209, 0.93, 18.871], [4.802, 10.025, 22.877], [8.302, 3.301, 24.266], [4.779, 0.322, 18.883], [8.303, 4.775, 22.88], [0.515, 10.236, 11.646], [6.672, 10.064, 19.231], [3.054, 2.009, 24.636], [3.057, 7.26, 24.645], [10.066, 0.788, 16.952], [6.552, 5.889, 23.171], [7.005, 3.385, 19.68], [1.036, 8.472, 16.321], [9.813, 3.449, 20.643], [4.8, 4.777, 22.881], [6.549, 7.261, 24.64], [6.551, 2.009, 24.634], [1.459, 3.777, 19.416], [8.64, 9.102, 19.857], [4.798, 7.302, 22.685], [0.981, 9.129, 19.829], [4.8, 2.051, 22.68], [10.049, 2.008, 24.639], [1.302, 10.026, 22.879], [3.052, 0.64, 23.165], [1.299, 7.304, 22.69], [1.078, 6.389, 18.853], [8.184, 7.339, 20.621], [8.304, 8.554, 24.271], [1.522, 7.332, 20.494], [3.051, 9.702, 24.692], [1.299, 2.053, 22.682], [4.801, 3.301, 24.266], [10.054, 9.7, 24.696], [10.05, 7.258, 24.648], [10.273, 4.908, 19.277], [10.052, 5.891, 23.174], [1.123, 2.176, 20.53], [1.3, 3.304, 24.268], [6.554, 0.638, 23.164], [3.051, 5.892, 23.173], [10.045, 2.689, 16.236], [8.23, 1.847, 15.411], [3.38, 8.402, 20.161], [6.59, 0.88, 21.008], [2.834, 10.108, 19.227], [4.837, 6.983, 20.52], [8.248, 2.144, 20.542], [6.551, 4.45, 24.694], [6.588, 6.06, 21.126], [1.273, 6.642, 15.733], [2.864, 0.955, 20.96], [8.367, 6.284, 18.905], [10.052, 4.449, 24.696], [6.887, 6.975, 17.728], [3.05, 4.45, 24.696], [6.298, 8.429, 20.31], [8.608, 10.027, 15.725], [7.839, 3.042, 13.598], [7.069, 3.598, 17.38], [1.002, 4.957, 14.288], [5.243, 6.455, 18.644], [3.17, 5.0, 17.328], [1.288, 1.0, 18.901], [6.833, 9.0, 17.492], [9.395, 3.865, 17.718], [9.525, 3.938, 14.631], [4.838, 2.407, 20.372], [0.667, 0.844, 13.43], [3.081, 6.021, 21.053], [3.764, 1.028, 15.773]]}, "structure_after_r2SCAN": {"cell_angstrom": [10.5, 10.5, 30.0], "elements": "O Si O O O O Si O O O Si O O Si O O Si Si Si O O Si O O O Si Si O Si O O O Si O O Si Si O O Si O Si O Si O O O O Si Si O O Si O O Si O O Si O O O O O O O Si O O O Si O O O Hf O O O O O Hf O O Hf O O Hf O O O Hf O O O Hf O O O Hf O Hf O O O O O O O O O O O Hf O O Hf Hf Hf O O Hf O O Hf Hf Hf Hf Hf Hf Hf O O O Hf Hf Hf O O O O O O Hf O O Pb Pb Pb Pb O Cs O O O O Pb Pb O Cs", "tags": "010010001011001101110100101100110100100110001000000100100001011101101111112212221112112212212112212111222112122222112122222121222111111121111212111111111111111", "positions_angstrom": [[7.891, 5.193, 6.443], [9.277, 2.0, 10.7], [6.822, 0.282, 8.172], [1.609, 0.13, 8.123], [2.007, 1.533, 10.335], [0.536, 1.276, 6.001], [8.693, 3.921, 7.107], [8.406, 7.182, 8.144], [3.455, 8.838, 12.143], [0.491, 7.145, 8.036], [8.886, 4.762, 10.175], [7.843, 1.869, 9.946], [2.058, 3.404, 5.493], [9.74, 7.282, 9.082], [9.719, 6.137, 10.221], [7.101, 8.935, 10.018], [4.563, 2.6, 8.381], [2.455, 7.635, 11.6], [3.46, 4.874, 11.584], [7.38, 4.985, 10.7], [5.439, 8.671, 7.876], [10.224, 8.915, 11.477], [3.94, 5.146, 5.354], [1.858, 6.798, 5.763], [3.15, 5.038, 9.985], [4.308, 0.776, 6.052], [6.096, 5.894, 11.021], [0.874, 7.782, 11.878], [6.03, 9.64, 9.026], [7.02, 7.79, 5.97], [6.017, 9.654, 12.29], [3.965, 0.921, 12.057], [7.302, 1.797, 8.438], [9.937, 8.673, 9.874], [4.41, 7.724, 5.608], [0.564, 7.515, 6.44], [7.156, 8.646, 11.618], [9.622, 7.086, 5.812], [4.414, 2.258, 5.304], [3.273, 2.075, 11.13], [-0.803, 9.221, 15.267], [1.221, 1.483, 8.925], [6.127, 2.892, 8.479], [3.434, 6.524, 6.09], [5.064, 4.961, 11.851], [3.928, 3.719, 7.427], [5.436, 10.142, 5.695], [4.317, 1.161, 7.644], [8.194, 6.815, 6.563], [3.628, 3.622, 5.838], [8.135, 2.38, 7.154], [2.817, 6.187, 12.305], [0.884, 2.815, 6.422], [3.536, 6.479, 7.7], [10.203, 1.466, 9.465], [1.424, 10.497, 6.501], [8.848, 4.271, 8.667], [2.868, 0.084, 5.765], [5.616, 8.594, 6.259], [9.626, 3.599, 10.991], [0.703, 9.109, 6.182], [6.589, 7.151, 11.904], [2.958, 3.396, 12.047], [4.785, 10.036, 10.009], [10.112, 3.799, 6.333], [4.234, 2.557, 9.943], [3.711, 6.4, 9.278], [1.507, 2.741, 7.938], [5.299, 6.441, 9.702], [8.686, 8.727, 12.138], [4.54, 9.95, 11.621], [2.861, 7.574, 10.016], [1.163, 9.214, 17.647], [5.274, 5.608, 16.61], [8.512, 0.82, 23.287], [6.765, 10.204, 23.0], [0.134, 3.118, 15.709], [5.013, 9.882, 24.812], [6.764, 7.48, 22.808], [6.76, 2.23, 22.801], [8.518, 10.411, 19.006], [8.99, 1.476, 12.175], [8.493, 8.816, 17.697], [3.262, 8.734, 24.389], [8.581, 6.475, 21.072], [8.493, 1.065, 21.028], [-0.239, 8.736, 24.393], [-0.239, 4.957, 23.003], [6.68, 1.031, 19.028], [3.262, 10.204, 22.998], [6.761, 3.481, 24.387], [3.282, 0.436, 18.99], [6.762, 4.955, 23.0], [0.392, 10.259, 11.94], [5.176, 10.143, 19.381], [1.513, 2.189, 24.756], [1.516, 7.44, 24.765], [8.513, 0.922, 17.175], [5.012, 6.069, 23.292], [5.556, 3.498, 19.574], [-0.325, 8.092, 16.933], [8.274, 3.611, 20.634], [3.26, 4.956, 23.001], [5.009, 7.441, 24.76], [5.011, 2.189, 24.754], [0.001, 3.982, 19.571], [7.112, 9.225, 20.024], [3.258, 7.481, 22.805], [-0.514, 9.313, 20.033], [3.26, 2.23, 22.8], [8.508, 2.188, 24.759], [-0.239, 10.205, 23.0], [1.511, 0.82, 23.286], [-0.242, 7.483, 22.81], [-0.442, 6.694, 18.839], [6.663, 7.444, 20.744], [6.763, 8.733, 24.391], [-0.007, 7.507, 20.638], [1.51, 9.882, 24.813], [-0.242, 2.232, 22.803], [3.26, 3.481, 24.386], [8.514, 9.88, 24.816], [8.509, 7.438, 24.769], [8.815, 5.062, 19.306], [8.511, 6.071, 23.294], [-0.386, 2.336, 20.636], [-0.24, 3.483, 24.389], [5.014, 0.818, 23.285], [1.51, 6.071, 23.293], [8.826, 2.719, 16.202], [8.153, 1.37, 14.674], [1.856, 8.598, 20.438], [5.043, 1.043, 21.111], [1.354, 10.245, 19.396], [3.283, 7.13, 20.673], [6.72, 2.293, 20.634], [5.011, 4.629, 24.814], [5.048, 6.186, 21.24], [-0.075, 6.382, 16.028], [1.371, 1.156, 21.094], [6.842, 6.369, 19.029], [8.511, 4.628, 24.816], [5.284, 6.982, 17.922], [1.51, 4.629, 24.816], [4.78, 8.548, 20.488], [7.623, 9.838, 15.752], [7.244, 2.723, 13.196], [5.877, 3.597, 17.364], [-0.275, 4.993, 14.364], [3.594, 6.572, 18.788], [1.918, 4.622, 17.461], [-0.185, 1.149, 19.04], [5.228, 8.991, 17.689], [8.132, 4.034, 17.678], [8.176, 4.031, 14.718], [3.323, 2.519, 20.466], [-0.187, 0.621, 13.96], [1.517, 6.176, 21.174], [3.316, -0.524, 15.826]]}, "run_times": ["melt and quench of 2 cells with the learned potential PET-MAD, 64 runs (159 atoms): 3,173 to 6,071 s each on 4 vCPUs (AMD EPYC).", "r²SCAN relaxation, 127 runs (159 atoms): 117 to 1,198 s each on 16 vCPUs (AMD EPYC, Intel Xeon).", "HSE06 single point, 4 runs (159 atoms): 474 to 796 s each on 16 vCPUs (AMD EPYC, Intel Xeon)."]}